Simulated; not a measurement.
{"material": "amorphous SiO₂/largely crystalline HfO₂ with an oxide layer of 50% Li and 50% Sr", "family": "dipole layers between amorphous silica and largely crystalline hafnia", "design": {"dopant": "Sr", "codopant": "Li", "share": 50}, "added_cations_1e14_per_cm2": {"Li": 3.63, "Sr": 3.63}, "method": "Learned potentials made this structure. NEP89 quenched the two films, and PET-MAD relaxed them, and then, with every mass set to 25 u, melted the middle of the stack at 5000 K, held it at 3200 K for 4.5 ps, cooled it to 1400 K in 9 ps and then to 100 K, and relaxed it. r²SCAN at 500 eV (PAW, Γ point, dipole correction) then relaxed it for up to 12 steps, towards 0.12 eV/Å. Atoms tagged 0 stayed where the potentials put them, and those tagged 2 moved as one body. The undoped stacks' and crystalline oxides' values were calculated beforehand in the DFT code, with the same PAW files. A threshold shift is the vacuum step of a blank, which is the same stack with a layer of HfO₂, less this stack's.", "check_against_measurements": "This method missed its check: for six elements, differences between mean shifts were 0.32 V off, where 0.25 was allowed and predicting no change gives 0.44. That supports a large change's direction, and not its size. The other quantities are unchecked. No measured shift was compared for Li. Measured with Sr alone, in other stacks: the most negative of five caps of unknown dose (Kirsch et al., Applied Physics Letters, 2008), whose shifts were 0.25 to 0.6 V in size (Sivasubramani et al., VLSI Symposium 2007).", "limits": "There is no silicon channel, gate metal or fixed charge, and the layer was put at the interface by hand. The potentials have no explicit long-range electrostatics. PET-MAD's energies favour large dipoles more than r²SCAN's do, so it probably exaggerates differences between layers. The slab's free faces can set its gap. The melt's height is fixed by an assumed volume for each oxide, which the added thickness mostly repeats.", "note": "This is one small glass. Its step scatters from glass to glass by 0.6 to 1.2 V, depending on the layer, so only the mean of many is a prediction. A state's shares are as the DFT code divides it among the atoms, and another division would give other shares.", "zero_of_the_shifts": "The blank only adds HfO₂ to HfO₂, which should shift nothing, yet its vacuum step lies 0.26 ± 0.05 V from that of the stack with no layer, for an unknown cause. So the zero of these shifts is unsure by about that much, and those from the blank were mostly more negative than the measured ones.", "threshold_shift_of_all_cells_V": {"mean": -0.884, "standard_error": 0.082, "cells": 128, "mean_from_the_stack_with_no_layer": -0.619}, "r2SCAN": {"vacuum_step_hafnia_less_silica_eV": -1.278, "slab_gap_eV": 3.84, "highest_filled_state_shares": {"Si": 0.03, "O": 0.93, "Hf": 0.01, "Sr": 0.01, "Li": 0.02}, "lowest_empty_state_shares": {"Si": 0.0, "O": 0.4, "Hf": 0.6, "Sr": 0.0, "Li": 0.0}, "threshold_shift_V": -0.338, "largest_force_left_eV_per_angstrom": 0.072, "dopants": {"Li": {"effective_coordination_number": 3.16, "oxygen_bond_angstrom": 1.93, "share_of_its_oxygens_on_Si": 0.71, "share_of_its_oxygens_on_Hf": 0.43}, "Sr": {"effective_coordination_number": 5.58, "oxygen_bond_angstrom": 2.57, "share_of_its_oxygens_on_Si": 0.67, "share_of_its_oxygens_on_Hf": 0.5}}, "Si_O_Si_bridges": 42, "oxygens_on_one_Si": 12, "O_O_bonds": 0}, "structure_from_the_learned_potentials": {"cell_angstrom": [10.5, 10.5, 28.0], "elements": "Si O Si O O O O O O Si O O O O Si Si O Si O Si O O O O Si O Si Si O O Si O O Si Si Si O O O Si O Si O O O Si Si Si Si O O O O O O O O O O O Si Si O O Si O O Si O O O O Hf O O O O O O O O O O O Hf Hf Hf O Hf O O O O O Hf Hf O O Hf O Hf O O O Hf O O O O Hf Hf O O Hf O O O O Hf Hf O O Hf Hf O O Hf O O Hf O O O Hf Hf O O O Hf O Hf O Hf O O Sr O Li Li Sr Li O O O Sr Li Sr O", "tags": "11101010110010101110000110000110000010011010110111100110111000100001110011112122211211121222111221212222121122212221211121121112211112211221222211111111111111", "positions_angstrom": [[2.91, 9.066, 14.513], [1.904, 2.595, 10.411], [10.152, 0.704, 11.915], [9.895, 1.526, 6.209], [4.658, 3.041, 10.336], [2.95, 8.216, 5.486], [10.224, 9.668, 12.29], [3.954, 6.67, 8.911], [7.105, 5.8, 9.961], [1.669, 2.818, 12.024], [7.539, 0.433, 5.44], [5.524, 9.154, 5.412], [1.086, 7.08, 12.023], [8.316, 4.594, 7.852], [6.76, 8.922, 10.777], [4.426, 3.384, 8.734], [5.639, 2.068, 12.842], [7.224, 4.406, 9.095], [3.225, 2.996, 12.56], [0.412, 2.685, 6.752], [1.203, 8.597, 7.398], [1.874, 0.763, 8.376], [1.94, 2.366, 6.335], [7.834, 7.891, 11.413], [8.092, 6.271, 11.123], [10.326, 4.081, 6.187], [7.068, 9.426, 5.882], [8.041, 10.284, 8.481], [0.317, 2.795, 8.38], [5.924, 8.192, 9.624], [4.07, 9.742, 11.654], [9.375, 7.399, 7.432], [2.1, 6.208, 6.981], [9.219, 7.242, 5.814], [4.06, 9.236, 6.141], [2.875, 1.327, 7.186], [1.027, 1.412, 12.578], [3.12, 4.274, 8.406], [8.546, 5.795, 5.489], [7.079, 5.051, 13.88], [5.522, 5.374, 13.83], [1.636, 7.568, 6.208], [5.665, 9.376, 11.912], [5.764, 4.244, 8.381], [7.652, 3.272, 10.105], [4.46, 2.256, 11.758], [8.265, 1.59, 6.317], [4.402, 8.186, 9.126], [0.515, 6.73, 10.58], [3.961, 0.784, 11.27], [7.573, 10.135, 10.022], [0.289, 7.352, 5.282], [3.415, 0.221, 6.142], [9.594, 5.958, 10.662], [3.552, 8.899, 10.339], [9.588, 9.929, 8.146], [7.931, 5.699, 12.618], [7.814, 5.671, 15.186], [0.827, 4.042, 12.512], [7.849, 1.303, 7.896], [10.303, 8.498, 8.195], [2.657, 5.803, 8.455], [1.513, 5.915, 9.586], [7.112, 9.356, 7.514], [8.732, 4.411, 6.308], [4.313, 8.902, 7.692], [8.168, 8.371, 5.28], [1.043, 1.722, 9.391], [3.022, 9.422, 12.854], [0.135, 8.109, 9.725], [4.19, 2.051, 7.832], [7.878, 3.098, 5.816], [4.284, 10.273, 17.168], [2.584, 1.056, 17.001], [0.752, 6.061, 19.126], [9.686, 0.443, 17.07], [0.8, 4.391, 22.719], [7.75, 3.401, 18.738], [4.301, 4.392, 22.719], [0.801, 9.641, 22.719], [9.553, 1.982, 20.71], [2.892, 8.984, 17.779], [7.904, 1.035, 15.181], [7.801, 9.64, 22.718], [7.721, 10.11, 16.783], [6.416, 2.128, 14.86], [6.201, 7.358, 18.602], [4.302, 9.64, 22.719], [2.417, 7.187, 18.559], [6.052, 9.958, 20.899], [6.05, 1.984, 20.71], [9.552, 9.957, 20.898], [5.704, 8.867, 17.374], [7.808, 6.052, 19.054], [0.695, 4.767, 17.075], [2.55, 8.49, 22.29], [4.298, 7.2, 22.657], [4.36, 0.786, 19.034], [9.552, 3.24, 22.292], [6.42, 3.368, 16.49], [4.302, 5.825, 21.189], [7.803, 4.391, 22.72], [7.804, 7.199, 22.66], [4.303, 1.95, 22.666], [9.51, 7.292, 18.63], [2.551, 4.709, 20.901], [7.846, 8.796, 15.404], [2.489, 5.797, 17.191], [9.552, 4.704, 20.897], [6.052, 3.24, 22.293], [9.552, 8.489, 22.29], [7.761, 0.874, 18.877], [0.801, 7.198, 22.663], [4.303, 0.578, 21.194], [2.546, 7.236, 20.706], [4.306, 6.518, 19.083], [0.802, 1.95, 22.665], [8.921, 1.568, 12.361], [7.782, 4.826, 17.123], [1.064, 10.125, 17.183], [2.553, 1.988, 20.711], [4.296, 3.331, 18.439], [9.489, 2.072, 18.461], [2.551, 3.242, 22.294], [0.858, 0.769, 19.036], [0.54, 8.419, 18.064], [2.649, 2.207, 18.663], [6.053, 4.708, 20.901], [6.052, 7.233, 20.707], [6.096, 2.291, 18.454], [8.026, 8.571, 18.297], [0.968, 3.265, 18.425], [9.425, 3.392, 16.871], [7.803, 0.575, 21.192], [0.801, 5.827, 21.19], [1.117, 4.318, 15.294], [9.564, 6.029, 17.076], [7.801, 1.949, 22.661], [0.803, 0.577, 21.193], [7.539, 3.482, 13.898], [7.804, 5.824, 21.19], [9.555, 7.233, 20.708], [6.051, 8.49, 22.289], [2.552, 9.961, 20.902], [3.241, 7.516, 14.624], [2.577, 5.404, 13.647], [10.378, 0.98, 10.234], [4.33, 5.098, 17.647], [1.357, 8.904, 11.869], [9.914, 2.798, 14.329], [9.023, 2.369, 9.475], [1.486, 9.508, 15.226], [5.943, 0.95, 16.801], [4.157, 9.915, 15.173], [9.452, 8.006, 13.773], [7.488, 2.586, 11.881], [5.688, 7.482, 15.148], [6.062, 6.026, 17.173]]}, "structure_after_r2SCAN": {"cell_angstrom": [10.5, 10.5, 28.0], "elements": "Si O Si O O O O O O Si O O O O Si Si O Si O Si O O O O Si O Si Si O O Si O O Si Si Si O O O Si O Si O O O Si Si Si Si O O O O O O O O O O O Si Si O O Si O O Si O O O O Hf O O O O O O O O O O O Hf Hf Hf O Hf O O O O O Hf Hf O O Hf O Hf O O O Hf O O O O Hf Hf O O Hf O O O O Hf Hf O O Hf Hf O O Hf O O Hf O O O Hf Hf O O O Hf O Hf O Hf O O Sr O Li Li Sr Li O O O Sr Li Sr O", "tags": "11101010110010101110000110000110000010011010110111100110111000100001110011112122211211121222111221212222121122212221211121121112211112211221222211111111111111", "positions_angstrom": [[2.909, 9.268, 14.344], [1.965, 2.56, 10.371], [10.136, 0.794, 11.926], [9.895, 1.526, 6.209], [4.671, 3.119, 10.331], [2.95, 8.216, 5.486], [10.209, 9.766, 12.326], [3.954, 6.67, 8.911], [7.098, 5.886, 9.846], [1.701, 2.891, 11.952], [7.539, 0.433, 5.44], [5.524, 9.154, 5.412], [1.046, 7.147, 11.998], [8.316, 4.594, 7.852], [6.745, 8.981, 10.746], [4.426, 3.384, 8.734], [5.657, 2.127, 12.771], [7.217, 4.444, 9.072], [3.24, 3.001, 12.536], [0.412, 2.685, 6.752], [1.203, 8.597, 7.398], [1.874, 0.763, 8.376], [1.94, 2.366, 6.335], [7.882, 7.982, 11.286], [8.126, 6.376, 10.96], [10.326, 4.081, 6.187], [7.068, 9.426, 5.882], [8.041, 10.284, 8.481], [0.317, 2.795, 8.38], [5.914, 8.229, 9.609], [4.058, 9.794, 11.557], [9.375, 7.399, 7.432], [2.1, 6.208, 6.981], [9.219, 7.242, 5.814], [4.06, 9.236, 6.141], [2.875, 1.327, 7.186], [0.983, 1.561, 12.589], [3.12, 4.274, 8.406], [8.546, 5.795, 5.489], [7.084, 5.283, 13.664], [5.546, 5.675, 13.577], [1.636, 7.568, 6.208], [5.632, 9.368, 11.9], [5.764, 4.244, 8.381], [7.649, 3.344, 10.109], [4.467, 2.291, 11.708], [8.265, 1.59, 6.317], [4.401, 8.182, 9.107], [0.524, 6.754, 10.546], [4.051, 0.826, 11.142], [7.522, 10.219, 10.009], [0.289, 7.352, 5.282], [3.415, 0.221, 6.142], [9.602, 6.004, 10.475], [3.532, 8.918, 10.282], [9.588, 9.929, 8.146], [8.027, 5.81, 12.443], [7.863, 5.951, 14.921], [0.908, 4.195, 12.284], [7.849, 1.303, 7.896], [10.303, 8.498, 8.195], [2.657, 5.803, 8.455], [1.545, 5.932, 9.601], [7.112, 9.356, 7.514], [8.732, 4.411, 6.308], [4.313, 8.902, 7.692], [8.168, 8.371, 5.28], [1.045, 1.722, 9.379], [2.93, 9.566, 12.691], [0.185, 8.164, 9.726], [4.19, 2.051, 7.832], [7.878, 3.098, 5.816], [4.33, 10.622, 16.891], [2.651, 1.412, 16.699], [0.81, 6.42, 18.82], [9.765, 0.804, 16.829], [0.877, 4.796, 22.413], [7.824, 3.773, 18.485], [4.378, 4.796, 22.414], [0.878, 10.045, 22.414], [9.63, 2.387, 20.404], [2.979, 9.353, 17.565], [7.984, 1.357, 15.003], [7.878, 10.044, 22.413], [7.786, 10.442, 16.555], [6.439, 2.367, 14.71], [6.274, 7.73, 18.298], [4.38, 10.045, 22.414], [2.491, 7.536, 18.264], [6.129, 10.362, 20.594], [6.127, 2.389, 20.404], [9.63, 10.362, 20.593], [5.799, 9.252, 17.088], [7.89, 6.42, 18.744], [0.749, 5.145, 16.791], [2.628, 8.894, 21.984], [4.375, 7.604, 22.351], [4.422, 1.174, 18.741], [9.629, 3.645, 21.986], [6.48, 3.724, 16.274], [4.379, 6.23, 20.884], [7.881, 4.795, 22.414], [7.881, 7.603, 22.354], [4.38, 2.355, 22.361], [9.589, 7.664, 18.331], [2.628, 5.114, 20.595], [7.958, 9.083, 15.228], [2.554, 6.138, 16.909], [9.63, 5.109, 20.591], [6.129, 3.644, 21.987], [9.63, 8.894, 21.985], [7.823, 1.25, 18.588], [0.879, 7.603, 22.358], [4.38, 0.983, 20.888], [2.623, 7.64, 20.4], [4.386, 6.878, 18.778], [0.88, 2.354, 22.36], [8.904, 1.706, 12.262], [7.848, 5.192, 16.873], [1.122, 10.491, 16.94], [2.63, 2.392, 20.406], [4.357, 3.716, 18.14], [9.56, 2.446, 18.176], [2.629, 3.646, 21.988], [0.95, 1.148, 18.755], [0.628, 8.776, 17.8], [2.727, 2.586, 18.357], [6.13, 5.112, 20.596], [6.13, 7.638, 20.402], [6.157, 2.673, 18.183], [8.103, 8.946, 18.077], [1.037, 3.627, 18.12], [9.482, 3.778, 16.604], [7.88, 0.98, 20.886], [0.878, 6.232, 20.884], [1.137, 4.697, 15.007], [9.639, 6.445, 16.732], [7.879, 2.353, 22.356], [0.88, 0.982, 20.887], [7.493, 3.712, 13.69], [7.881, 6.229, 20.884], [9.632, 7.637, 20.402], [6.129, 8.895, 21.984], [2.63, 10.366, 20.597], [3.298, 7.733, 14.477], [2.689, 5.626, 13.398], [10.396, 0.989, 10.24], [4.402, 5.476, 17.32], [1.263, 8.993, 11.685], [9.892, 3.155, 14.085], [9.004, 2.374, 9.544], [1.5, 9.71, 15.055], [5.977, 1.302, 16.545], [4.162, 10.169, 14.921], [9.623, 8.014, 13.842], [7.452, 2.687, 11.828], [5.774, 7.844, 14.82], [6.141, 6.419, 16.863]]}, "run_times": ["melt and quench of 2 cells with the learned potential PET-MAD, 64 runs (158 atoms): 2,682 to 5,552 s each on 4 vCPUs (AMD EPYC, Intel Xeon).", "r²SCAN relaxation, 128 runs (158 atoms): 75 to 1,528 s each on 16 vCPUs (AMD EPYC, Intel Xeon).", "HSE06 single point, 4 runs (158 atoms): 374 to 922 s each on 16 vCPUs (AMD EPYC, Intel Xeon)."]}